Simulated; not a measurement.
{"material": "amorphous B₇₈H₂₂ at 1.967 g/cm³", "nominal_atomic_percent": {"B": 78.0, "H": 22.0}, "how_its_cells_were_made": "Learned potentials (NEPs) cooled 6 melts of about 118 atoms (starting temperature 2000 to 2400 K) at 4.5 to 19 K/ps, at the stated density. Of several coolings of each, the amorphous one of lowest energy was annealed by the learned potential PET-MAD. The amorphous ones were 6 from NEP89. VASP, in r²SCAN+rVV10 without spin, then relaxed each glass's atoms at 0 K. Springs hindered gas molecules from forming while it was hot. The density is an input. So fast a quench leaves far more dangling bonds than a real film has, and the composition may really crystallise or unmix.", "caution": "Some of these results are doubtful; see the notes after them.", "cell": "Number 3 of 6. One cell's values scatter about the glass's.", "atoms_in_the_cell": {"B": 92, "H": 26}, "structure": {"method": "A learned potential's quench, last relaxed in r²SCAN+rVV10 by our DFT code.", "cubic_cell_side_angstrom": 9.516, "positions_angstrom": {"B": [[7.78, 1.4, 8.06], [4.19, 6.42, 5.38], [0.89, 1.51, 6.23], [0.77, 1.85, 3.27], [3.83, 1.12, 7.44], [4.64, 5.15, 9.03], [6.95, 7.42, 6.09], [0.2, 3.43, 2.51], [3.92, 3.59, 5.48], [3.35, 8.02, 8.07], [0.96, 0.09, 8.55], [2.53, 0.14, 1.48], [5.83, 1.13, 3.2], [5.55, 4.05, 4.71], [8.92, 4.46, 3.75], [8.13, 6.12, 5.96], [7.34, 3.45, 4.21], [7.15, 1.14, 6.38], [5.6, 6.88, 6.85], [4.28, 8.02, 3.23], [4.2, 7.87, 6.36], [8.49, 7.62, 6.81], [0.41, 4.1, 7.22], [4.12, 1.93, 3.2], [7.99, 7.42, 3.39], [4.45, 2.76, 7.24], [6.95, 4.14, 7.46], [5.41, 9.23, 2.04], [3.3, 1.63, 1.65], [1.15, 9.38, 6.69], [2.28, 0.96, 3.07], [4.86, 5.05, 6.04], [3.92, 1.83, 5.85], [7.23, 3.32, 5.91], [1.97, 5.05, 7.32], [5.62, 9.04, 3.88], [1.0, 2.57, 7.48], [8.8, 1.02, 3.76], [9.5, 1.18, 7.63], [0.9, 3.47, 4.14], [8.38, 4.62, 6.61], [0.14, 6.79, 5.67], [4.95, 7.94, 8.02], [6.5, 2.44, 7.3], [4.13, 0.31, 0.79], [6.94, 8.28, 4.5], [5.65, 6.52, 8.66], [7.73, 8.99, 5.85], [5.64, 5.75, 4.53], [0.19, 2.02, 4.89], [8.53, 8.96, 4.21], [7.99, 1.97, 5.0], [3.79, 8.41, 1.62], [1.48, 7.98, 5.45], [4.27, 8.87, 4.91], [3.88, 6.73, 9.16], [4.33, 6.38, 3.63], [7.37, 3.01, 8.75], [2.5, 8.44, 2.67], [4.08, 3.5, 3.73], [5.08, 4.84, 3.17], [2.5, 4.19, 4.43], [2.49, 9.45, 7.82], [0.92, 1.73, 8.94], [8.75, 1.93, 2.29], [7.33, 1.94, 3.34], [8.46, 4.33, 8.34], [3.35, 4.96, 3.04], [2.45, 1.08, 6.31], [5.64, 5.19, 7.57], [3.02, 5.15, 5.84], [0.08, 7.55, 4.06], [7.96, 3.49, 2.57], [0.95, 7.45, 2.36], [5.01, 1.49, 1.72], [1.63, 6.42, 6.4], [2.91, 5.14, 8.77], [2.66, 8.86, 4.25], [8.73, 6.07, 4.27], [9.39, 8.55, 5.66], [2.76, 6.01, 4.3], [4.92, 0.93, 4.68], [4.05, 4.35, 7.57], [7.09, 6.53, 4.62], [4.22, 9.48, 8.64], [9.05, 2.65, 8.5], [1.81, 7.36, 3.8], [3.23, 0.85, 4.61], [2.09, 6.66, 8.21], [5.38, 1.33, 6.5], [8.93, 3.54, 5.27], [2.45, 7.88, 6.81]], "H": [[7.78, 7.35, 2.23], [0.3, 2.29, 0.32], [7.37, 4.07, 1.75], [0.44, 8.75, 9.17], [7.44, 0.55, 8.83], [5.53, 8.95, 8.51], [5.6, 2.3, 1.1], [2.34, 4.59, 0.14], [0.37, 8.32, 1.81], [3.76, 2.15, 8.21], [6.33, 8.71, 1.48], [8.61, 5.2, 9.14], [6.87, 3.05, 0.28], [2.83, 2.58, 1.1], [2.83, 4.96, 1.98], [3.73, 7.21, 0.87], [8.71, 7.63, 7.97], [5.77, 4.78, 2.22], [4.96, 4.5, 0.45], [0.76, 3.95, 1.59], [0.92, 6.36, 1.89], [8.6, 1.32, 1.28], [1.21, 6.94, 8.93], [1.89, 2.48, 8.53], [6.6, 6.67, 9.35], [1.58, 0.06, 0.84]]}}, "density": {"method": "It's an input.", "g_per_cm3": 1.97}, "pressure": {"method": "The static pressure at that density, in r²SCAN+rVV10 by our DFT code.", "known_error": "It was within 1.5 GPa of VASP's in 19 films. It depends on the quench, and isn't a prediction of a deposited film's stress.", "gpa": 5.1}, "thermal_conductivity": {"method": "Calculated by the harmonic theory of Allen and Feldman, in r²SCAN+rVV10 without spin, by our plane-wave PAW DFT code. That relaxed the cell's atoms again at its volume, to 0.003 eV/Å, and found its force constants by perturbation theory, at 500 eV and the k-point (¼, ¼, ¼). They were interpolated to 4×4×4 wavevectors. The long-ranged forces of the Born charges are left out in this cell, and the levels there are smeared by 0.05 eV. A mode's diffusivity sums its couplings to the others by the heat flux, and we gave that sum's delta function a Gaussian's standard deviation of 2.1 meV, which is four spacings of the lower half of the modes. The modes have Bose–Einstein statistics, and the structure is frozen at every temperature. Anharmonicity, the long free paths of sound waves, any electrons' heat and a film's interfaces are left out.", "known_error": "It failed its check, and can read far too low. For 17 films of silicon nitride, silicon and carbon at room temperature, it gave a median 0.7 of the measured value, and 0.4 to 1.0 for eight in ten. It told them apart no better than one constant does. Hydrogenated silicon came out at a third of the measured value, and a bulk diamond-like carbon at under a tenth. Three carbon films read 0.8 to 1.5 at room temperature, and 0.4 to 0.9 at 100 K.", "cautions": ["Some of these results are doubtful; see the notes after them."], "at_300_k_w_per_m_k": 1.01, "along_x_y_and_z_at_300_k_w_per_m_k": [1.2, 1.26, 0.559], "by_temperature_w_per_m_k": {"100 K": 0.377, "150 K": 0.578, "200 K": 0.75, "250 K": 0.893, "300 K": 1.01, "400 K": 1.17, "500 K": 1.27, "600 K": 1.33}, "notes_on_the_results": {"cautions": ["In this cell, halving or doubling the Gaussian changes the value at 300 K by 15%.", "In this cell, halving or doubling the Gaussian changes the value at 100 K by 37%.", "Its response to a field was very uneven, or off by over 10% by the program's estimate, so it was run again without the field."]}}, "notes_on_the_results": {"caution": ["Some or all of this glass's cells have partly unmixed, into domains about as wide as a cell. So the values can depend on the cell's size, and needn't be a uniform glass's."]}, "run_times": ["r²SCAN+rVV10 relaxation, perturbation theory with a field and Allen–Feldman sums in our DFT code (118 atoms): 434 s on 16 vCPUs (AMD EPYC).", "r²SCAN+rVV10 relaxation, perturbation theory and Allen–Feldman sums in our DFT code (118 atoms): 326 s on 16 vCPUs (AMD EPYC)."]}